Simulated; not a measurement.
{"fragment": "CHCHCHCHCHCO", "formula": "C6H5O", "face": "Rh(100)", "about": "Part of a network of reactions for the thermal atomic layer deposition of Rh on itself. The slab was cut from the crystal at rev-vdW-DF2's lattice (a = 3.811 Å), and is 7.6 Å thick, with its lowest 60% of atoms held. In rev-vdW-DF2 its surface energy is 14% above that of the lowest face that was tried, (111). In rev-vdW-DF2's tests of this slab with Cl, CO and an adatom, a finer k-mesh than the energies' moved an energy of adsorption by up to 0.01 eV (0.6%), a wider cell (where the site was the same) by 0.007 eV (0.4%), and more held layers by 0.02 eV (1.1%), where the percentages are of those energies' mean size.", "method": "Plane-wave PAW DFT. rev-vdW-DF2 made the structures and vibrations, from starts that learned potentials proposed, and r²SCAN+rVV10, optB88-vdW and RPBE are single points on those structures. optB88-vdW is close kin to rev-vdW-DF2, so their agreement shows little, and RPBE has no dispersion, so it binds large fragments too weakly. A star marks what is adsorbed. Each fragment is alone in its cell on a clean face, where a film that grows is crowded and rough. Energies are electronic, with no zero-point energy unless they say so. The slab is Rh80, with its lowest 48 atoms held, in a cell of 1.16 nm² by 22.5 Å, with a dipole correction. Its k-mesh is 2×2 shifted for structures and 3×3 for energies, which are extrapolated from a Gaussian smearing of 0.2 eV. Each energy had a search for lower electronic states. rev-vdW-DF2's also tested for a magnet, and the other methods have spin only where it found one. Free molecules and solids were relaxed in rev-vdW-DF2 too, in cells and meshes of their own, and each method has one cutoff for them and the slab. Atoms count as bonded within 1.22 times the sum of their covalent radii plus 0.1 Å, and hollows of different stacking aren't told apart. Wavenumbers are with the slab held still, so by the reduced mass the stretch of a bond to one of its atoms is too low, by up to about half where that atom is much the lighter.", "search": "The learned potential PET-MAD relaxed 112 starts, which were made by docking it at random sites. It then tried 96 changes to the lowest. Another learned potential relaxed 144 more starts. DFT relaxed 5 of the proposed structures.", "known_errors": ["Against 9 binding energies of H, O and small molecules on Ru, Rh and Ir, derived from measurements, the mean absolute error was 0.33 eV (29% of the mean size) in rev-vdW-DF2, 0.49 (43%) in r²SCAN+rVV10, 0.33 (29%) in optB88-vdW and 0.29 (25%) in RPBE. In rev-vdW-DF2, all of them were too strong. RPBE's error is mostly that of NH₃ and two alkanes, which it binds too weakly or not at all. In rev-vdW-DF2, 7 differences between them of over 0.2 eV (0.61 on average) were 25% off, and 100% had the right sign. So rev-vdW-DF2 missed our pass mark (0.2 eV and 25%, with differences under 50% off and 85% right in sign). Trends between faces are barely tested. No measured case had a halogen, a precursor or a large ligand, or was on Mo or a compound.", "A random 75 early fragments were searched again, about three times as hard and from another seed. In rev-vdW-DF2 that found a state over 0.1 eV lower (3% of a mean formation energy) in 6 of them, by at most 0.8 eV. The larger ones among them had had about 50 to 65 starts on PET-MAD, where later ones have 112."], "first_starts_that_became_something_else_on_PET-MAD": {"CCHCHCHCHCO* + H*": 7, "cyclo[C(O)CHCHCHCHCH]*": 5, "CHCCHCHCHCO* + H*": 3, "CHCHCCHCHCO* + H*": 1, "others": 2}, "formation_energy_eV": {"reaction": "6 CH4(g) + H2O(g) → CHCHCHCHCHCO* + 10.5 H2(g)", "rev-vdW-DF2": 4.75, "r²SCAN+rVV10": 5.13, "optB88-vdW": 4.85, "RPBE": 7.52, "range": "2.77 eV, 50% of their mean size (0.38 eV without RPBE)", "signs": "agree"}, "in_rev-vdW-DF2": {"bonded": "C to 2 Rh (×4); H to 1 Rh; C to 1 Rh (×2); O to 2 Rh", "bonds_to_the_slab_Å": {"C1–Rh(s)": [2.01, 2.1], "C3–Rh(s)": [2.44, 2.52], "C5–Rh(s)": [2.12, 2.38], "H6–Rh(s)": [1.92], "C7–Rh(s)": [2.34], "C9–Rh(s)": [2.16], "C11–Rh(s)": [1.98, 2.14], "O12–Rh(s)": [2.17, 2.25]}, "own_bonds_Å": {"C1–C3": 1.43, "C3–C5": 1.46, "C5–H6": 1.15, "C5–C7": 1.45, "C7–C9": 1.44, "C9–C11": 1.45, "C11–O12": 1.34}, "bader_charge_e": -0.86, "bader_charges_e": {"C1": -0.23, "C3": -0.07, "C5": -0.14, "C7": -0.06, "C9": -0.07, "C11": 0.42, "O12": -0.99}, "work_function_eV": {"clean": 5.37, "with_it": 4.73}, "d_band_centre_of_the_bonded_atoms_when_clean_eV": -1.69, "largest_move_of_a_slab_atom_Å": 0.14, "wavenumbers_cm-1": "129 184 209 252 286 312 343 375 417 442 478 489 524 562 642 724 796 830 883 916 952 1020 1063 1095 1144 1163 1196 1238 1351 1357 1402 2424 2978 2996 3016 3036", "poses_and_their_eV_above_it_on_the_structures_mesh": [["C to 2 Rh (×4); H to 1 Rh; C to 1 Rh (×2); O to 2 Rh", 0.0], ["C to 2 Rh (×3); C to 1 Rh (×3); O to 2 Rh", 0.04], ["C to 2 Rh (×2); C to 1 Rh (×4); O to 2 Rh", 0.15], ["C to 2 Rh (×2); C to 1 Rh (×4); O to 2 Rh", 0.19]], "structure_Å": "C1 0.00 0.00 1.63; H2 -0.03 0.87 2.31; C3 -0.70 -1.18 2.02; H4 -1.51 -1.07 2.76; C5 -0.24 -2.55 1.79; H6 0.89 -2.74 1.88; C7 -1.12 -3.64 2.14; H8 -2.01 -3.33 2.70; C9 -0.94 -5.07 2.15; H10 -1.61 -5.62 2.82; C11 0.02 -5.88 1.42; O12 0.01 -7.21 1.61; Rh(s) -1.44 0.14 0.11; Rh(s) 1.29 0.13 0.09; Rh(s) -1.49 -2.58 0.08; Rh(s) 1.36 -2.57 0.03; Rh(s) -1.53 -5.25 0.08; Rh(s) 1.31 -5.25 0.05; Rh(s) -1.44 -7.93 0.05; Rh(s) 1.33 -7.94 0.05"}, "run_times": ["a search for a fragment's poses with the learned potential PET-MAD (92 atoms): 873 s on 16 vCPUs (AMD EPYC).", "relaxations with a learned potential, and not DFT (92 atoms): 21 s on one shared H100.", "rev-vdW-DF2 relaxation of a slab, 6 runs (80 to 92 atoms): 67 to 201 s each on 16 vCPUs (AMD EPYC, Intel Xeon).", "rev-vdW-DF2 single point on a slab, with a search for lower electronic states, 3 runs (80 to 92 atoms): 26 to 743 s each on 16 vCPUs (AMD EPYC, Intel Xeon).", "r²SCAN+rVV10 single point on a slab, with a search for lower electronic states, 2 runs (80 to 92 atoms): 246 to 309 s each on 16 vCPUs (AMD EPYC, Intel Xeon).", "optB88-vdW single point on a slab, with a search for lower electronic states, 2 runs (80 to 92 atoms): 98 to 133 s each on 16 vCPUs (Intel Xeon).", "RPBE single point on a slab, with a search for lower electronic states, 2 runs (80 to 92 atoms): 41 to 63 s each on 16 vCPUs (AMD EPYC, Intel Xeon).", "rev-vdW-DF2 force constants of an adsorbate by finite differences in the DFT code, 2 runs (92 atoms): 883 to 1,364 s each on 16 vCPUs (Intel Xeon)."]}